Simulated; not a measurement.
{"formula": "La2Bi", "space_group": "I4/mmm", "property": "electron–phonon coupling and superconductivity", "method": {"name": "An attempt at harmonic phonons and their coupling to the electrons by linear response in r²SCAN, without spin–orbit coupling", "program": "dft", "known_error": "In our tests, several metals that have been made had an imaginary phonon in PBEsol, and of the 48 that didn't, three had one in r²SCAN."}, "notes": ["The run wasn't on the structure given, but on the one to which it relaxes again in r²SCAN without dispersion forces or moments."], "caution": "The crystal's structure or ground state is in some doubt; see the notes after the results.", "values": {"electron_phonon_coupling_lambda": null, "superconducting_temperature_K": null}, "structure": {"cell": {"a": 4.661, "c": 18.698}, "sites": [["La", "4c", 0, 0.5, 0], ["La", "4e", 0, 0, 0.1815], ["Bi", "4e", 0, 0, 0.3636]], "relaxed_in": "r²SCAN+rVV10", "starting_structure": "a calculated one from the Materials Project"}, "ground_state": {"method": "r²SCAN+rVV10", "program": "dft", "energy_above_hull_meV_per_atom": 0, "magnetic_order": "ferromagnetic"}, "notes_on_the_results": {"notes": ["No value is given. The ground state has moments, which a run in PBEsol didn't keep, and this calculation is of the crystal without them.", "In r²SCAN it has an imaginary harmonic phonon, of 2.0i meV at q = (0.4, 0.4, 0) in the reciprocal axes of the cell that is given. The crystal may distort, or be held by its atoms' own motion, or the functional may be wrong. A mode this small can also come from too few k-points. In that phonon, La has 82% of the atoms' mean square displacement and Bi 18%. That displacement is 80% in the plane of a and b and 20% along c. Of the mean square motion between La and its nearest neighbours (La and Bi), 57% is along the bonds and the rest across them. The interpolated phonons have a larger imaginary one, of 3.8i meV at q = (0.5, 0.5, 0) in the reciprocal axes of the cell that is given, which may be a real instability or the interpolation's fault. There were 2 runs, in which the phonons' mesh, the k-points and the Fermi surface's mesh stood for supercells of the following widths. At 14, 27 and 82 Å, some phonons came out imaginary between the calculated wavevectors. At 19, 37 and 112 Å, a calculated phonon was imaginary, at 2.0i meV.", "The remaining notes are on the crystal's structure and ground state.", "DFT often gives a metal weak moments that the real one lacks, so this one's may not be real."]}, "run_times": {"this_property": ["r²SCAN single point, 2 runs (6 atoms): 7 s (75 k-points) and 15 s (512 k-points) on 4 vCPUs (AMD EPYC).", "r²SCAN relaxation (6 atoms, 243 k-points, 5 steps): 19 s on 4 vCPUs (AMD EPYC).", "r²SCAN DFPT electron–phonon coupling with its ground state, Boltzmann resistivity and Eliashberg equations, stopped early after an imaginary phonon (6 atoms, 72 k-points, 9-point q-mesh): 38 min on 16 vCPUs (AMD EPYC).", "r²SCAN DFPT electron–phonon coupling with its ground state, Boltzmann resistivity and Eliashberg equations, stopped early after an imaginary phonon (6 atoms, 200 k-points, 25-point q-mesh): 72 min on 60 vCPUs (Intel Xeon).", "Together these used 82 vCPU-hours."]}}